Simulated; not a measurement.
{"formula": "YbBi2O4Cl", "space_group": "P4/mmm", "property": "orbital make-up of the electronic states", "method": {"name": "r²SCAN, with Löwdin's projections of the states", "program": "our DFT code", "known_error": "In our tests on 61 crystals, our DFT code and VASP agreed within 0.05 eV on a centre and 1 point on a share nine times in ten, but another choice of orbitals often changes a share by 10 to 60% of itself, and typically moves a centre by 0.1 eV, or by 0.3 for an early metal's d and 0.7 for a metal's p."}, "notes": ["Our DFT code projects the states on free atoms' orbitals, made orthogonal by Löwdin's method, and our own script averages over energy, so counts and shares are approximate.", "A shell's centre is the mean energy of the middle 80% of its filled states, over all its element's atoms, and its marks are the means around their 10% and 90% points. Its count includes its share of the bonds, so a formally empty shell has one too.", "What a shell has below the lowest energy that is counted, as in the 2s bands of N, O and F, is left out, so its count can be short.", "Energies are from the valence-band top, and states are counted down to −12 eV, or −17 for Bi 6s. A shell may have gaps between its marks, so its centre is a mean and needn't be a level. Weight in a distant band can pull a mark far out, and the centre too.", "The shares of the highest filled and the lowest empty state are means over any states that are degenerate with them. Those within 0.3 eV can differ, since a flatter band nearby can outweigh that state.", "The rest of the states lies in shells that aren't named, such as most elements' outer s, or in no orbital, as between the atoms. Most metals' empty p shells aren't projected on, so their neighbours' counts and shares take in part of that weight.", "The d shell of Yb is wide enough to take in part of the neighbours' states, so its weight in the filled states can be too high.", "These states are calculated without spin–orbit coupling, which would split Bi 6p and Yb 4f.", "The remaining notes are on the crystal's structure and ground state.", "r²SCAN binds trivalent Yb too weakly, by about 0.6 eV for each Yb atom beyond its usual error, and divalent YbCl₂ by 0.4, in our tests against measurement. It also puts Yb's filled 4f levels too high, which narrows the gap of a compound of divalent Yb or closes it.", "Beside the open 4f shell of trivalent Ce, Eu or Yb, the gap in r²SCAN usually opens at the 4f levels, and was 4 to 8 times too narrow in our tests on five oxides.", "With spin–orbit coupling a gap in r²SCAN is usually too narrow, so it needn't be nearer the real one than the gap without.", "r²SCAN can choose the wrong magnetic order, or give one to a crystal that really has none."], "values": {"filled_shells": {"Yb 5d": {"electrons_per_atom": 1.1, "centre_eV": -3.36, "lower_mark_eV": -6.9, "upper_mark_eV": -1.4}, "Yb 4f": {"electrons_per_atom": 13.1, "centre_eV": -1.29, "lower_mark_eV": -2.3, "upper_mark_eV": -0.3}, "Bi 6s": {"electrons_per_atom": 1.7, "centre_eV": -8.28, "lower_mark_eV": -10.1, "upper_mark_eV": -1.4}, "Bi 6p": {"electrons_per_atom": 1.4, "centre_eV": -3.59, "lower_mark_eV": -4.8, "upper_mark_eV": -1.2}, "O 2p": {"electrons_per_atom": 5.0, "centre_eV": -2.56, "lower_mark_eV": -5.1, "upper_mark_eV": -0.9}, "Cl 3p": {"electrons_per_atom": 5.6, "centre_eV": -2.24, "lower_mark_eV": -3.9, "upper_mark_eV": -1.4}}, "shares_within_0.3_eV_of_the_valence_band_top_percent": {"Yb 4f": 70, "O 2p": 23, "Bi 6s": 2, "Cl 3p": 2, "Bi 6p": 2, "the rest": 1}, "shares_within_0.3_eV_of_the_conduction_band_bottom_percent": {"Yb 4f": 88, "O 2p": 10, "Bi 6p": 1, "the rest": 1}, "shares_of_the_highest_filled_state_percent": {"Yb 4f": 46, "O 2p": 43, "Bi 6s": 7, "Cl 3p": 1, "Bi 6p": 1, "the rest": 2}, "shares_of_the_lowest_empty_state_percent": {"Yb 4f": 91, "O 2p": 6, "Bi 6p": 1, "the rest": 1}}, "structure": {"cell": {"a": 3.835, "c": 8.955}, "sites": [["Yb", "1a", 0, 0, 0], ["Bi", "2h", 0.5, 0.5, 0.2762], ["O", "4i", 0, 0.5, 0.1511], ["Cl", "1b", 0, 0, 0.5]], "relaxed_in": "r²SCAN", "starting_structure": "a measured one from the Crystallography Open Database"}, "ground_state": {"method": "r²SCAN", "program": "our DFT code", "energy_above_hull_meV_per_atom": 0, "magnetic_order": "antiferromagnetic"}, "run_times": {"this_property": ["Our DFT code, r²SCAN single point with density of states (16 atoms, 128 k-points, 840-point k-mesh for the density of states, spin-polarised): 55 s on 16 vCPUs (AMD EPYC)."]}}